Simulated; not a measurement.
{"formula": "IrP2", "space_group": "P2_1/c", "property": "dielectric response", "method": {"name": "r²SCAN perturbation theory, at 0 K", "program": "dft", "known_error": "In our tests against measurements, in r²SCAN, electronic permittivities over 5, in transition metals' compounds, were typically 16% too high (12 crystals), and static ones from 20 to 40 were 16% off (20, mostly measured at room temperature)."}, "notes": ["In our tests on crystals that have gaps under 1.5 eV and no Pb or Bi, the electronic permittivity was up to 40% off.", "The indices and the reflectance, at normal incidence, hold well below the gap and above the vibrations, and the polarisability is by Clausius and Mossotti's relation. A single permittivity is a mean over directions, and the single index and the reflectance follow from the mean electronic permittivity. The principal indices are listed lowest first, and the birefringence is their spread.", "Tensors have x along a and y in the plane of a and b, and a Born tensor is that of the atom at its site's listed position, with a row for each direction of the field. An element's sites are numbered in the structure's order.", "The listed frequencies are harmonic, at Γ and transverse, with each degenerate set given once. Stability away from Γ wasn't calculated.", "The values leave out spin–orbit coupling."], "caution": "Some of these results are doubtful; see the notes after them.", "values": {"static_permittivity": 20.3, "electronic_permittivity": 15.0, "ionic_permittivity": 5.25, "refractive_index": 3.88, "principal_refractive_indices": [3.782, 3.9, 3.946], "birefringence": 0.164, "reflectance_below_the_gap": 0.348, "electronic_polarisability_Å3_per_formula_unit": 9.01, "static_permittivity_tensor": [[20.1, 0, 1.0], [0, 19.6, 0], [1.0, 0, 21.1]], "electronic_permittivity_tensor": [[14.6, 0, 0.5], [0, 15.2, 0], [0.5, 0, 15.3]], "born_charges_e": [{"site": "Ir", "mean": -4.82, "tensor": [[-4.95, -0.18, -0.31], [-0.73, -4.42, 0.45], [0.07, -0.02, -5.09]]}, {"site": "P1", "mean": 2.59, "tensor": [[2.88, -0.18, -0.22], [0.06, 2.41, -0.04], [0.06, -0.16, 2.49]]}, {"site": "P2", "mean": 2.23, "tensor": [[2.07, 0.18, 0.54], [0.17, 2.0, -0.26], [-0.12, -0.14, 2.6]]}], "infrared_active_frequencies_cm-1": [145, 161, 178, 293, 307, 314, 317, 345, 359, 390, 392, 463, 464, 475, 479], "permittivity_that_each_adds": [0.0, 0.05, 0.0, 0.78, 1.5, 0.07, 2.01, 0.44, 0.03, 0.05, 0.08, 0.03, 0.03, 0.12, 0.04], "other_optical_frequencies_cm-1": [134, 140, 151, 154, 205, 209, 287, 288, 322, 333, 359, 359, 377, 385, 441, 469, 501, 526], "highest_polar_longitudinal_frequency_cm-1": 484}, "structure": {"cell": {"a": 5.771, "b": 5.806, "c": 5.87, "beta": 111.32}, "sites": [["Ir", "4e", 0.2278, 0.0011, 0.2085], ["P", "4e", 0.1654, 0.1235, 0.8119], ["P", "4e", 0.3422, 0.6183, 0.1298]], "relaxed_in": "r²SCAN", "starting_structure": "a calculated one from the Materials Project"}, "ground_state": {"method": "r²SCAN", "program": "dft", "energy_above_hull_meV_per_atom": 0, "magnetic_order": "none"}, "notes_on_the_results": {"notes": ["The k-mesh may be coarse for the vibrations. It wasn't refined further, since a small error in their forces would change the static permittivity by under 4%.", "Of the 5.25 that the ions add to the mean permittivity, 2.01 comes from the vibration at 317 cm⁻¹ (kinetic energy 76% P and 24% Ir), 1.50 from that at 307 cm⁻¹ (80% P and 20% Ir) and 0.78 from that at 293 cm⁻¹ (87% P and 13% Ir). The polar vibrations' mean frequency, weighted by what each adds and taken over inverse squares, is 317 cm⁻¹.", "The lowest optical vibration's kinetic energy is 86% Ir and 14% P, and the highest one's 100% P.", "The structure's symmetry forbids piezoelectricity.", "The remaining notes are on the crystal's structure and ground state.", "At its size, the gap in r²SCAN is typically 20 to 40% too narrow, by our tests, and can be under half the real one."]}, "run_times": {"this_property": ["r²SCAN DFPT Γ-point phonons, permittivity and Born charges with their ground state (12 atoms, 80 k-points, 80-point k-mesh for the density and further k-points of its own for the field's response): 34 s on 16 vCPUs (AMD EPYC)."]}}